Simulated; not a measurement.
{"film": "amorphous In–Ga–Zn oxide (In:Ga:Zn = 2:1:2)", "defect": "none", "method": "Plane-wave PAW DFT in VASP 6.6.1, with the potentials In_d, Ga_d_GW, Zn, O and H, at 450 eV, in a periodic amorphous cell of about 72 metal atoms, made self-consistent at the one k-point (¼, ¼, ¼). Each run begins with a rough one in PBEsol, which in a charged cell gives a BRMIX warning, as it starts from neutral atoms. Every run is a single point at a structure that r²SCAN relaxed in our DFT code, in a cell that a learned potential had quenched. The O K edge is the absorption of X-rays by one O's 1s electron, in the dipole approximation, as the mean of three polarisations. The cell is made self-consistent, without spin, with a whole 1s electron or half of one taken from that O and from the cell, in the meta-GGA r²SCAN or LAK. With that density held, the empty levels are found at four special k-points. A line's energy is its level, plus the cost in total energy of the whole hole in the same functional, plus one constant for each method, which puts crystalline ZnO's highest peak at 537.6 eV, the median of seven published spectra, which span 1.1 eV. Lines are Gaussians, 1 eV wide at half height, and there are no vibrations or excitations of a second electron. Everything is for 528 to 548 eV. The edge is where the cross-section first reaches 0.25 Mb, the mean energy is weighted by it, and a peak is a maximum that stands out by 3% of the highest. An initial-state shift is the depth of r²SCAN's 1s level with no hole, less the mean in the perfect cell. The O were drawn at random. In, Ga and Zn count as bonded to O within 2.65, 2.35 and 2.5 Å, and to H within 2.45, 2.2 and 2.25, and H to O within 1.3.", "film's_making": "The film is modelled by 7 cubic, periodic and stoichiometric cells of 161 atoms, with no surface and no hydrogen of their own. A learned potential cooled each from a melt, at 10 K/ps from 1,900 to 700 K, at no pressure. 1 more of this film's cells was dropped for beginning to crystallise. r²SCAN relaxed the cells to zero pressure, though a cube keeps a shear stress of about 1 GPa, and aged them: it put a vacancy (neutral, and +2) or a proton at each O, or a hydride beside each metal atom, relaxed, undid that and relaxed again, and kept any form that was over 0.04 eV lower with no O–O or metal–metal bond. A wider search can still find lower ones. A sputtered or ALD film isn't made so, and its structure may differ.", "known_errors": "At three sites in r²SCAN with a whole hole, a 3×3×3 mesh in place of the four k-points changed the cross-section by 1% on average, and moved the edge and peaks by at most 0.1 eV, though a faint peak can come or go. No larger cell was tried, and no second code has repeated a spectrum.", "lab_check": "Six measured peaks of crystalline β-Ga₂O₃, In₂O₃ and Mg(OH)₂ were compared with our nearest ones. On the scale that we had fixed beforehand, from the highest peaks of ZnO and MgO, r²SCAN's with a whole hole were 1.0 eV off on average, or 30% of the peaks' spacing, which misses our bar of 15%. That matched different peaks of MgO, so after seeing the spectra we set the scale here on ZnO alone. On it the miss is 0.5 eV (15%) with a whole hole in either functional, which is no fresh test. Half a hole does as well on the oxides, but gives no separate first peak in the hydroxide. The heights weren't checked, and we found no measured spectrum of a film like these or of a defect.", "series": "O K edges: perfect cells of amorphous In–Ga–Zn oxide (In:Ga:Zn = 2:1:2)", "cell": {"name": "cell 4", "atoms": "In28 Ga14 Zn28 O91", "side_Å": 12.72, "film's_density_g/cm³": 6.03}, "atoms": [{"O": "atom 97", "neighbours_(and_how_many_O_each_metal_has)": "Ga at 2.01 Å (6 O), In at 2.17 Å (6 O), Zn at 2.22 Å (5 O), In at 2.26 Å (5 O)", "initial-state_shift_in_r²SCAN_eV": -0.16, "cross-section_in_Mb_at_every_0.5_eV_from_528_eV": {"r²SCAN, whole hole": "0.00 0.00 0.00 0.00 0.01 0.03 0.10 0.26 0.44 0.59 0.74 0.83 0.97 1.02 0.90 0.71 0.53 0.47 0.55 0.72 0.81 0.81 0.83 0.85 0.76 0.62 0.50 0.45 0.41 0.35 0.32 0.32 0.31 0.31 0.31 0.33 0.35 0.32 0.28 0.25 0.23"}, "peaks_in_eV_(and_Mb)": {"r²SCAN, whole hole": "534.4 (1.03), 539.3 (0.85), 545.9 (0.35)", "r²SCAN, half a hole": "534.8 (1.15), 539.4 (0.97), 545.7 (0.42)", "LAK, whole hole": "534.4 (0.99), 539.4 (0.80)"}, "edge_eV": {"r²SCAN, whole hole": 531.48, "r²SCAN, half a hole": 531.24, "LAK, whole hole": 531.42}, "mean_energy_eV": {"r²SCAN, whole hole": 538.25, "r²SCAN, half a hole": 538.42, "LAK, whole hole": 538.25}}, {"O": "atom 157", "neighbours_(and_how_many_O_each_metal_has)": "Ga at 1.78 Å (4 O), Ga at 1.91 Å (5 O), In at 2.15 Å (6 O)", "initial-state_shift_in_r²SCAN_eV": -0.49, "cross-section_in_Mb_at_every_0.5_eV_from_528_eV": {"r²SCAN, whole hole": "0.00 0.00 0.00 0.00 0.00 0.01 0.02 0.07 0.14 0.25 0.46 0.74 0.96 1.00 0.83 0.66 0.66 0.71 0.77 0.86 0.89 0.77 0.65 0.61 0.58 0.54 0.60 0.69 0.67 0.54 0.43 0.39 0.38 0.39 0.40 0.39 0.36 0.36 0.37 0.37 0.33"}, "peaks_in_eV_(and_Mb)": {"r²SCAN, whole hole": "534.3 (1.01), 537.8 (0.90), 541.6 (0.70)", "r²SCAN, half a hole": "534.3 (0.97), 537.8 (1.03), 541.8 (0.96)", "LAK, whole hole": "534.3 (0.97), 537.9 (0.87), 541.7 (0.67)"}, "edge_eV": {"r²SCAN, whole hole": 532.49, "r²SCAN, half a hole": 532.61, "LAK, whole hole": 532.44}, "mean_energy_eV": {"r²SCAN, whole hole": 539.05, "r²SCAN, half a hole": 539.42, "LAK, whole hole": 539.03}}, {"O": "atom 98", "neighbours_(and_how_many_O_each_metal_has)": "Zn at 1.95 Å (4 O), In at 2.06 Å (5 O), In at 2.16 Å (5 O), In at 2.64 Å (6 O)", "initial-state_shift_in_r²SCAN_eV": 0.21, "cross-section_in_Mb_at_every_0.5_eV_from_528_eV": {"r²SCAN, whole hole": "0.00 0.00 0.00 0.00 0.01 0.04 0.10 0.22 0.46 0.74 0.90 0.95 0.89 0.79 0.72 0.69 0.70 0.73 0.70 0.72 0.75 0.73 0.66 0.58 0.53 0.52 0.49 0.44 0.38 0.30 0.23 0.20 0.21 0.24 0.27 0.31 0.31 0.30 0.31 0.30 0.32"}, "peaks_in_eV_(and_Mb)": {"r²SCAN, whole hole": "533.4 (0.95), 536.4 (0.73), 538.0 (0.75)", "r²SCAN, half a hole": "533.8 (0.96), 538.3 (0.92), 545.3 (0.35)", "LAK, whole hole": "533.5 (0.94), 536.3 (0.71), 537.9 (0.72)"}, "edge_eV": {"r²SCAN, whole hole": 531.59, "r²SCAN, half a hole": 531.36, "LAK, whole hole": 531.56}, "mean_energy_eV": {"r²SCAN, whole hole": 538.01, "r²SCAN, half a hole": 538.15, "LAK, whole hole": 537.97}}, {"O": "atom 92", "neighbours_(and_how_many_O_each_metal_has)": "Ga at 1.84 Å (4 O), Zn at 2.09 Å (4 O), In at 2.23 Å (6 O), In at 2.30 Å (6 O)", "initial-state_shift_in_r²SCAN_eV": 0.07, "cross-section_in_Mb_at_every_0.5_eV_from_528_eV": {"r²SCAN, whole hole": "0.00 0.00 0.00 0.00 0.00 0.01 0.04 0.11 0.27 0.48 0.75 0.99 1.06 1.03 0.91 0.74 0.65 0.59 0.61 0.74 0.79 0.64 0.52 0.54 0.56 0.57 0.60 0.59 0.53 0.46 0.42 0.40 0.38 0.36 0.36 0.39 0.43 0.42 0.37 0.34 0.32"}, "peaks_in_eV_(and_Mb)": {"r²SCAN, whole hole": "534.0 (1.06), 537.9 (0.80), 541.2 (0.60), 546.1 (0.44)", "r²SCAN, half a hole": "534.4 (1.11), 537.7 (0.93), 541.1 (0.76), 545.7 (0.53)", "LAK, whole hole": "534.0 (1.06), 537.9 (0.76), 541.2 (0.58), 546.1 (0.43)"}, "edge_eV": {"r²SCAN, whole hole": 531.96, "r²SCAN, half a hole": 531.86, "LAK, whole hole": 531.94}, "mean_energy_eV": {"r²SCAN, whole hole": 538.68, "r²SCAN, half a hole": 538.89, "LAK, whole hole": 538.66}}, {"O": "atom 150", "neighbours_(and_how_many_O_each_metal_has)": "Zn at 1.93 Å (5 O), Zn at 1.95 Å (4 O), Zn at 1.97 Å (4 O)", "initial-state_shift_in_r²SCAN_eV": 0.1, "cross-section_in_Mb_at_every_0.5_eV_from_528_eV": {"r²SCAN, whole hole": "0.00 0.00 0.00 0.00 0.00 0.01 0.05 0.16 0.39 0.63 0.78 0.94 1.07 1.22 1.20 1.07 0.95 0.83 0.70 0.62 0.51 0.41 0.35 0.33 0.33 0.31 0.27 0.26 0.27 0.27 0.29 0.31 0.32 0.35 0.37 0.34 0.30 0.32 0.38 0.42 0.47"}, "peaks_in_eV_(and_Mb)": {"r²SCAN, whole hole": "534.7 (1.24), 544.9 (0.37)", "r²SCAN, half a hole": "535.0 (1.35), 544.6 (0.42)", "LAK, whole hole": "534.6 (1.20), 545.0 (0.36)"}, "edge_eV": {"r²SCAN, whole hole": 531.71, "r²SCAN, half a hole": 531.54, "LAK, whole hole": 531.62}, "mean_energy_eV": {"r²SCAN, whole hole": 537.98, "r²SCAN, half a hole": 538.08, "LAK, whole hole": 537.91}}, {"O": "atom 100", "neighbours_(and_how_many_O_each_metal_has)": "Zn at 1.96 Å (4 O), In at 2.15 Å (5 O), In at 2.16 Å (6 O), In at 2.25 Å (6 O)", "initial-state_shift_in_r²SCAN_eV": 0.03, "cross-section_in_Mb_at_every_0.5_eV_from_528_eV": {"r²SCAN, whole hole": "0.00 0.00 0.00 0.00 0.00 0.02 0.07 0.19 0.40 0.68 0.85 0.86 0.87 0.82 0.74 0.70 0.65 0.61 0.63 0.71 0.82 0.85 0.74 0.61 0.55 0.50 0.45 0.46 0.45 0.44 0.41 0.35 0.33 0.35 0.35 0.31 0.30 0.29 0.30 0.31 0.32"}, "peaks_in_eV_(and_Mb)": {"r²SCAN, whole hole": "534.0 (0.87), 538.3 (0.86)", "r²SCAN, half a hole": "533.8 (0.94), 538.3 (1.02)", "LAK, whole hole": "533.9 (0.89), 538.4 (0.78), 544.7 (0.35)"}, "edge_eV": {"r²SCAN, whole hole": 531.66, "r²SCAN, half a hole": 531.5, "LAK, whole hole": 531.59}, "mean_energy_eV": {"r²SCAN, whole hole": 538.37, "r²SCAN, half a hole": 538.52, "LAK, whole hole": 538.35}}, {"O": "atom 111", "neighbours_(and_how_many_O_each_metal_has)": "Zn at 1.94 Å (4 O), Zn at 2.05 Å (4 O), In at 2.15 Å (6 O), In at 2.21 Å (5 O)", "initial-state_shift_in_r²SCAN_eV": 0.06, "cross-section_in_Mb_at_every_0.5_eV_from_528_eV": {"r²SCAN, whole hole": "0.00 0.00 0.00 0.00 0.00 0.01 0.05 0.17 0.34 0.54 0.75 0.80 0.77 0.73 0.73 0.89 1.07 1.07 0.94 0.85 0.80 0.72 0.63 0.54 0.44 0.39 0.37 0.37 0.36 0.36 0.33 0.29 0.29 0.30 0.31 0.34 0.37 0.40 0.41 0.42 0.43"}, "peaks_in_eV_(and_Mb)": {"r²SCAN, whole hole": "533.4 (0.81), 536.2 (1.09)", "r²SCAN, half a hole": "536.8 (1.23)", "LAK, whole hole": "533.3 (0.79), 536.1 (1.07)"}, "edge_eV": {"r²SCAN, whole hole": 531.76, "r²SCAN, half a hole": 531.58, "LAK, whole hole": 531.68}, "mean_energy_eV": {"r²SCAN, whole hole": 538.45, "r²SCAN, half a hole": 538.63, "LAK, whole hole": 538.4}}, {"O": "atom 99", "neighbours_(and_how_many_O_each_metal_has)": "Zn at 1.97 Å (4 O), Zn at 2.04 Å (5 O), In at 2.11 Å (5 O), In at 2.18 Å (6 O)", "initial-state_shift_in_r²SCAN_eV": 0.15, "cross-section_in_Mb_at_every_0.5_eV_from_528_eV": {"r²SCAN, whole hole": "0.00 0.00 0.00 0.00 0.00 0.01 0.03 0.08 0.21 0.44 0.77 1.00 1.15 1.21 0.94 0.64 0.56 0.57 0.59 0.69 0.82 0.86 0.76 0.63 0.54 0.47 0.46 0.48 0.47 0.44 0.41 0.40 0.38 0.38 0.38 0.39 0.39 0.36 0.32 0.27 0.25"}, "peaks_in_eV_(and_Mb)": {"r²SCAN, whole hole": "534.4 (1.22), 538.4 (0.87)", "r²SCAN, half a hole": "534.5 (1.26), 538.2 (1.01)", "LAK, whole hole": "534.1 (1.20), 538.4 (0.83), 541.5 (0.49)"}, "edge_eV": {"r²SCAN, whole hole": 532.12, "r²SCAN, half a hole": 531.97, "LAK, whole hole": 532.05}, "mean_energy_eV": {"r²SCAN, whole hole": 538.53, "r²SCAN, half a hole": 538.76, "LAK, whole hole": 538.49}}], "mean_spectrum_of_those_atoms": {"cross-section_in_Mb_at_every_0.5_eV_from_528_eV": {"r²SCAN, whole hole": "0.00 0.00 0.00 0.00 0.00 0.02 0.06 0.16 0.33 0.54 0.75 0.89 0.97 0.98 0.87 0.76 0.72 0.70 0.69 0.74 0.77 0.72 0.64 0.58 0.54 0.49 0.47 0.47 0.44 0.40 0.36 0.33 0.32 0.34 0.35 0.35 0.35 0.35 0.34 0.34 0.33", "r²SCAN, half a hole": "0.00 0.00 0.00 0.00 0.01 0.05 0.11 0.22 0.36 0.53 0.69 0.82 0.95 1.02 0.97 0.87 0.83 0.83 0.87 0.94 0.94 0.87 0.80 0.74 0.68 0.63 0.63 0.62 0.57 0.50 0.43 0.40 0.40 0.40 0.40 0.41 0.41 0.40 0.38 0.37 0.38", "LAK, whole hole": "0.00 0.00 0.00 0.00 0.00 0.02 0.07 0.18 0.35 0.56 0.75 0.89 0.97 0.95 0.84 0.74 0.70 0.67 0.66 0.71 0.73 0.68 0.61 0.56 0.51 0.47 0.45 0.45 0.44 0.39 0.35 0.32 0.32 0.33 0.34 0.35 0.35 0.34 0.34 0.33 0.33"}, "peaks_in_eV_(and_Mb)": {"r²SCAN, whole hole": "534.3 (0.99), 537.9 (0.77)", "r²SCAN, half a hole": "534.5 (1.02), 537.7 (0.95)", "LAK, whole hole": "534.2 (0.97), 537.9 (0.74)"}, "edge_eV": {"r²SCAN, whole hole": 531.79, "r²SCAN, half a hole": 531.62, "LAK, whole hole": 531.74}, "mean_energy_eV": {"r²SCAN, whole hole": 538.42, "r²SCAN, half a hole": 538.61, "LAK, whole hole": 538.39}}, "run_times": ["r²SCAN ground state, with core levels and field gradients, in VASP (161 atoms): 863 s on 16 vCPUs (Intel Xeon).", "r²SCAN single point with a core hole, and its absorption at that density, in VASP, 8 runs (161 atoms): 1,589 to 2,675 s each on 16 vCPUs (AMD EPYC, Intel Xeon).", "r²SCAN single point with half a core hole, and its absorption at that density, in VASP, 8 runs (161 atoms): 1,981 to 3,602 s each on 16 vCPUs (AMD EPYC, Intel Xeon).", "LAK single point with a core hole, and its absorption at that density, in VASP, 8 runs (161 atoms): 1,555 to 3,432 s each on 16 vCPUs (AMD EPYC, Intel Xeon).", "LAK ground state, with core levels and field gradients, in VASP (161 atoms): 782 s on 16 vCPUs (AMD EPYC)."]}